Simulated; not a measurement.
{"formula": "Na2MnGaS4", "space_group": "I-4", "property": "magnetic ground state among collinear orders", "method": {"name": "r²SCAN", "program": "dft", "known_error": "On insulators without a U in our tests, it told rightly whether a magnet has a net moment or is an antiferromagnet in 124 of 135, missed measured ordered moments by 0.4 μB on average, and gave an order to 9 of 22 that really have none. Its competing phases and elements may have used any of our builds. Put on one zero, their energies agreed within 0.13 meV per atom in nine of ten, but about one magnetic run in fifty ended in another state."}, "notes": ["The moments are spins alone, and a site's is that within a sphere whose radius is about 0.4 of its atom's shortest bond."], "caution": "Some of these results are doubtful; see the notes after them.", "structure": {"cell": {"a": 6.609, "c": 7.928}, "sites": [["Na", "2a", 0, 0, 0], ["Na", "2c", 0, 0.5, 0.25], ["Mn", "2b", 0, 0, 0.5], ["Ga", "2d", 0, 0.5, 0.75], ["S", "8g", 0.1834, 0.265, 0.6048]], "relaxed_in": "r²SCAN", "starting_structure": "a calculated one from the Alexandria database"}, "values": {"magnetic_order": "antiferromagnetic", "kind_of_order_is_decided_in_this_method": true, "net_moment_μB_per_formula_unit": 0.0, "site_moments_μB": {"Mn": [3.51, -3.51]}, "list_of_orders": [{"order": "the ground state's order (spins opposed in half of the Mn–Mn pairs at 6.13 Å and all at 6.61 Å)", "energy_meV_per_magnetic_atom": -15.1}, {"order": "spins opposed in half of the Mn–Mn pairs at 6.13 Å and half at 6.61 Å", "energy_meV_per_magnetic_atom": -9.0}, {"order": "spins opposed in all of the Mn–Mn pairs at 6.13 Å and none at 6.61 Å", "energy_meV_per_magnetic_atom": -3.5}, {"order": "parallel spins", "energy_meV_per_magnetic_atom": 0}]}, "ground_state": {"method": "r²SCAN", "program": "dft", "energy_above_hull_meV_per_atom": 60}, "notes_on_the_results": {"notes": ["By their coarse meshes of k-points, the list's energies can be several meV off.", "Spins are opposed in half of the Mn–Mn pairs at 6.13 Å and in all at 6.61 Å. The spins form alternating (110) layers, 4.7 Å apart. With its spins parallel, the net moment is 4.00 μB per formula unit, which counts the spin outside the spheres too.", "This is the lowest state found from four collinear starts. The list's distances and energies, per Mn, are from rougher runs with fewer k-points, on the structure relaxed from parallel spins. With the full k-points, and relaxed only where that promised a gain, this state lies 15.1 meV per Mn below parallel spins. Relaxing this order promised next to no gain, so its structure is the one to which the parallel start relaxed.", "Without a U, the gap in r²SCAN of a compound with moments on an open d shell can be several times too narrow."]}}